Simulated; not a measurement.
{"formula": "TiIrGe", "space_group": "P-62c", "property": "electric field gradients and quadrupole couplings", "method": {"name": "r²SCAN", "program": "dft", "known_error": "These runs use's own PAW data, which differ from the ground state's."}, "notes": ["The gradients are for atoms at rest. Vzz is the tensor's principal value of largest size. A coupling is the size of eQVzz/h, for the isotope's tabulated quadrupole moment Q (Stone, IAEA, INDC(NDS)-0833, 2021). A site's number counts its element's sites in the structure's order.", "Spin–orbit coupling is left out, which can move the gradients at and beside Ir. In our tests it moved some heavy elements' by next to nothing, and Bi's in Bi₂Se₃ by over half."], "caution": "Some of these results are doubtful; see the notes after them.", "values": {"sites": {"Ti": {"Vzz_1e21_V_per_m2": -3.06, "asymmetry": 0.33, "isotope": "49Ti", "quadrupole_coupling_size_MHz": 18.3, "highest_NQR_line_MHz": 3.88}, "Ir1": {"Vzz_1e21_V_per_m2": 23.0, "asymmetry": 0.0, "Vzz_axis": "along c", "isotope": "191Ir", "quadrupole_coupling_size_MHz": 453, "highest_NQR_line_MHz": 227}, "Ir2": {"Vzz_1e21_V_per_m2": 6.71, "asymmetry": 0.0, "Vzz_axis": "along c", "isotope": "191Ir", "quadrupole_coupling_size_MHz": 132, "highest_NQR_line_MHz": 66.2}, "Ge": {"Vzz_1e21_V_per_m2": 4.29, "asymmetry": 0.77, "isotope": "73Ge", "quadrupole_coupling_size_MHz": 20.3, "highest_NQR_line_MHz": 3.22}}}, "structure": {"cell": {"a": 6.859, "c": 6.826}, "sites": [["Ti", "6h", 0.0288, 0.4045, 0.25], ["Ir", "2b", 0, 0, 0.25], ["Ir", "4f", "1/3", "2/3", 0.54], ["Ge", "6g", 0.7228, 0, 0]], "relaxed_in": "r²SCAN", "starting_structure": "a calculated one from the Alexandria database"}, "ground_state": {"method": "r²SCAN", "program": "dft", "energy_above_hull_meV_per_atom": 0, "magnetic_order": "none"}, "notes_on_the_results": {"notes": ["By Löwdin's projections in the DFT code, Ir1's d orbitals hold 8.03 electrons, and dxy + dx²−y² − (dxz + dyz)/2 − dz² is −0.02, with z along the axis of Vzz; Ir2's d orbitals hold 8.04 electrons, and dxy + dx²−y² − (dxz + dyz)/2 − dz² is +0.01, with z along the axis of Vzz. These counts move charge from anions to cations, so they compare only between sites with like neighbours, and to about 0.03 electron. A positive imbalance makes Vzz more positive, but uneven p orbitals, which aren't counted, often outweigh it.", "The gradient at Ir1 and Ir2 is less sure than the known error says.", "At Ti and Ge, a coarser mesh of k-points may change the gradient by up to a quarter, or by 0.04 × 10²¹ V/m² where it is small."]}, "run_times": {"this_property": ["r²SCAN single point with electric field gradients (18 atoms, 10×10×10 k-mesh): 4.3 min on 4 vCPUs (Intel Xeon).", "r²SCAN single point with electric field gradients on a coarser k-mesh as a check (18 atoms, 392 k-points): 58 s on 4 vCPUs (Intel Xeon).", "r²SCAN single point (18 atoms, 392 k-points): 1.7 min on 4 vCPUs (Intel Xeon).", "Together these used 28 vCPU-minutes."]}}